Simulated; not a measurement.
{"formula": "CuMnSn2Te5", "space_group": "Cmc2_1", "property": "magnetic ground state among collinear orders", "method": {"name": "r²SCAN+rVV10", "program": "dft", "known_error": "On metals of V to Ni other than oxides and halides in our tests, it told rightly whether a magnet has a net moment or is an antiferromagnet in 82 of 96, made strong magnets' net moments 14% too large on average, and gave moments to 13 of 22 that have no magnetic order. Its competing phases and elements may have used any of our builds. Put on one zero, their energies agreed within 0.13 meV per atom in nine of ten, but about one magnetic run in fifty ended in another state."}, "notes": ["The moments are spins alone, and a site's is that within a sphere whose radius is about 0.4 of its atom's shortest bond.", "A label such as Te1 counts that element's sites, in the structure's order.", "The values with spin–orbit coupling rest on a further run, with no atom moved and the spins started along c. All the others leave it out.", "The polarisation is averaged over about 0.1 eV.", "Moments that are too large can reverse the polarisation's sign, as they do in iron.", "In our tests, without rVV10, r²SCAN made most magnetic metals' net moments too large, a few by over half. A weak moment can be several times too large, and even a large one may not be real."], "caution": "Some of these results are doubtful; see the notes after them.", "values": {"magnetic_order": "ferromagnetic", "kind_of_order_is_decided_in_this_method": true, "net_moment_μB_per_formula_unit": 3.05, "magnetisation_T": 0.14, "site_moments_μB": {"Cu": -0.06, "Mn": 3.84, "Te1": -0.04, "Te2": -0.09, "Te3": -0.15, "Te4": -0.16, "Te5": -0.05}, "spin_polarisation_at_fermi_level_percent": 35, "with_spin_orbit": {"sizes_of_spin_moments_μB": {"Mn": 3.85, "Te": {"from": 0.03, "to": 0.15}}, "net_spin_moment_μB_per_formula_unit": 3.21}, "without_it_on_the_same_k_points": {"sizes_of_spin_moments_μB": {"Mn": 3.84, "Te": {"from": 0.03, "to": 0.16}}, "net_spin_moment_μB_per_formula_unit": 3.09}, "list_of_orders": [{"order": "parallel spins", "energy_meV_per_magnetic_atom": 0}, {"order": "spins opposed in none of the Mn–Mn pairs at 4.05 Å, none at 7.22 Å and half at 9.35 Å", "energy_meV_per_magnetic_atom": 15.7}, {"order": "spins opposed in none of the Mn–Mn pairs at 4.05 Å, none at 7.22 Å and all at 9.35 Å", "energy_meV_per_magnetic_atom": 24}, {"order": "spins opposed in none of the Mn–Mn pairs at 4.05 Å, half at 7.22 Å and none at 9.35 Å", "energy_meV_per_magnetic_atom": 30}, {"order": "spins opposed in all of the Mn–Mn pairs at 4.05 Å, half at 7.22 Å and half at 9.35 Å", "energy_meV_per_magnetic_atom": 73}]}, "structure": {"cell": {"a": 4.053, "b": 18.257, "c": 13.663}, "sites": [["Cu", "4a", 0, 0.0857, 0], ["Mn", "4a", 0, 0.2815, 0.4262], ["Sn", "4a", 0, 0.398, 0.1809], ["Sn", "4a", 0, 0.3997, 0.8143], ["Te", "4a", 0, 0.0203, 0.1646], ["Te", "4a", 0, 0.1338, 0.4629], ["Te", "4a", 0, 0.2159, 0.0621], ["Te", "4a", 0, 0.2332, 0.7851], ["Te", "4a", 0, 0.4385, 0.3938]], "relaxed_in": "r²SCAN+rVV10", "starting_structure": "a calculated one from the Alexandria database"}, "ground_state": {"method": "r²SCAN+rVV10", "program": "dft", "energy_above_hull_meV_per_atom": 87}, "notes_on_the_results": {"notes": ["By their coarse meshes of k-points, the list's energies can be several meV off.", "This is the lowest state found from eight collinear starts. The list's distances and energies, per Mn, are from rougher runs with fewer k-points, on the structure relaxed from parallel spins. With the two compared states relaxed and with the full k-points, the best other state of short period (spins opposed in none of the pairs at 4.05 Å, none at 7.22 Å and all at 9.35 Å) lies 21 meV per Mn higher. An order that turns over less often, as with two layers up and two down, or unevenly, as with one spin in four, lies closer to parallel spins, at +12.1 meV per Mn with the full k-points, but isn't counted as the best other state. The list leaves out further states, from +48 up.", "By our own fit to the orders' energies, the couplings compete. So a non-collinear order, which this search leaves out, may be lower."]}}